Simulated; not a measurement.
{"step": "SiH2* → SiH* + H*", "face": "ZrSi₂(021)", "about": "Part of a network of reactions for the thermal atomic layer deposition of ZrSi2 on itself. The slab was cut from the crystal at rev-vdW-DF2's lattice (a = 3.698, b = 14.789, c = 3.674 Å), and is 8.9 Å thick, with its lowest 56% of atoms held and Si outermost. In rev-vdW-DF2 it had the lowest surface energy, by only 2.8%, of 36 endings of 9 low-index faces that aren't polar, each in its smallest cell, at chemical potentials midway between those of the film's equilibria with its two neighbouring solids. In rev-vdW-DF2's tests of this slab with Cl, CO and an adatom, a finer k-mesh than the energies' moved an energy of adsorption by up to 0.02 eV (1.3%), a wider cell (where the site was the same) by 0.03 eV (2.3%), and more held layers by 0.10 eV (7.1%), where the percentages are of those energies' mean size. By rev-vdW-DF2's static energies this ending would take up more Si even at the film's Si-poor limit, so a lone fragment here binds to a face that would probably be partly covered.", "method": "Plane-wave PAW DFT in our DFT code. rev-vdW-DF2 made the structures and vibrations, from starts that learned potentials proposed, and r²SCAN+rVV10, optB88-vdW and RPBE are single points on those structures. optB88-vdW is close kin to rev-vdW-DF2, so their agreement shows little, and RPBE has no dispersion, so it binds large fragments too weakly. A star marks what is adsorbed. Each fragment is alone in its cell on a clean face, where a film that grows is crowded and rough. Energies are electronic, with no zero-point energy unless they say so. The slab is Zr18Si36, with its lowest 30 atoms held, in a cell of 0.92 nm² by 25 Å, with a dipole correction. Its k-mesh is 2×2 shifted for structures and 3×3 for energies, which are extrapolated from a Gaussian smearing of 0.2 eV. Each energy had a search for lower electronic states. rev-vdW-DF2's also tested for a magnet, and the other methods have spin only where it found one. Wavenumbers are with the slab held still, so by the reduced mass the stretch of a bond to one of its atoms is too low, by up to about half where that atom is much the lighter. Reactants and products are each at their lowest found, and apart, from runs that aren't among those timed here. Atoms count as bonded within 1.22 times the sum of their covalent radii plus 0.1 Å, and hollows of different stacking aren't told apart.", "search": "The learned potential PET-MAD began 18 scans and 40 guesses with the bonds half made, and refined the lowest, which it also tried at 24 other places. Another learned potential climbed from 32 copies of the lowest tops. DFT tried 2 of the lowest paths, and a lower one may exist. Moves between sites and conformers are taken to be faster than the step. One calculator jumped between all these structures, which is the likely cause of any warning on its trajectory's energy.", "known_errors": ["Against 15 barriers of small molecules on Ru, Rh, Ir and NiAl, derived from measurements (three are those of functionals that match molecular beams, one of them RPBE), the mean absolute error was 0.41 eV (46% of the mean size) in rev-vdW-DF2, 0.50 (55%) in r²SCAN+rVV10, 0.35 (39%) in optB88-vdW and 0.16 (18%) in RPBE. On average rev-vdW-DF2 put the 7 from the gas 0.56 eV (77%) too low, the 5 splittings on the surface 0.29 eV (31%) too low and the 3 recombinations 0.28 eV (22%) too high. In rev-vdW-DF2, 29 differences between them of over 0.2 eV (0.87 on average) were 58% off, and 86% had the right sign. So rev-vdW-DF2 missed our pass mark (0.2 eV and 25%, with differences under 50% off and 85% right in sign). RPBE met it. Trends between faces are barely tested. No measured case had a halogen, a precursor or a large ligand, or was on Mo or a silicide.", "A random 162 steps were searched again on PET-MAD alone, about three times as hard and from another seed. In rev-vdW-DF2 its top was over 0.1 eV lower (about 14% of a typical barrier) in 24, and that much higher in 11. Only 10 of the lower ones were converged saddles that lead to the products, and those were at most 0.5 eV lower.", "As a test of the program alone, VASP made r²SCAN+rVV10 single points on the same structures for 1099 steps of smaller fragments without spin. Its barriers differed from our DFT code's by a mean 0.004 eV (0.6% of their mean size), and by at most 0.03."], "outcome": "The top is a saddle that was converged on DFT's forces, with a negative curvature along its mode. DFT relaxations from its two sides gave the structures before and after it. Those could stop at 0.05 eV/Å, so either may be a shelf and no true minimum.", "top_above_the_reactants_eV": {"rev-vdW-DF2": 0.27, "r²SCAN+rVV10": 0.28, "optB88-vdW": 0.3, "RPBE": 0.26, "range": "0.04 eV, 14% of their mean size (0.03 eV without RPBE)"}, "reaction_energy_eV": {"rev-vdW-DF2": -0.47, "r²SCAN+rVV10": -0.57, "optB88-vdW": -0.46, "RPBE": -0.48, "range": "0.11 eV, 22% of their mean size (0.11 eV without RPBE)", "signs": "agree"}, "rates": {"about": "By transition-state theory, at kT/h over the highest in free energy of the top and the two sides, with no tunnelling, diffusion or count of equivalent paths. Where two fragments meet, a constant is per site, and is to be multiplied by both coverages. The adsorbate's atoms vibrate harmonically on a rigid slab, with imaginary modes and those under 50 cm⁻¹ raised to that, which understates the entropy of what is loosely bound.", "°C": [200, 300, 400], "forward": {"rev-vdW-DF2_zero_point_change_to_the_top_eV": -0.08, "rev-vdW-DF2_prefactor_over_the_top_at_300_°C_per_s": "9.7e+12", "log10_rate_constant_per_s": {"rev-vdW-DF2": [10.9, 11.3, 11.6], "r²SCAN+rVV10": [10.8, 11.2, 11.6], "optB88-vdW": [10.6, 11.0, 11.4], "RPBE": [11.0, 11.4, 11.7], "range": [0.4, 0.4, 0.3], "range_without_RPBE": [0.3, 0.3, 0.2]}}, "backward": {"rev-vdW-DF2_zero_point_change_to_the_top_eV": -0.06, "rev-vdW-DF2_prefactor_over_the_top_at_300_°C_per_s": "5.3e+12", "log10_rate_constant_per_s": {"rev-vdW-DF2": [5.4, 6.7, 7.7], "r²SCAN+rVV10": [4.2, 5.8, 6.8], "optB88-vdW": [5.2, 6.6, 7.5], "RPBE": [5.4, 6.7, 7.6], "range": [1.2, 0.9, 0.9], "range_without_RPBE": [1.2, 0.9, 0.9]}}}, "in_rev-vdW-DF2": {"apart": {"SiH2*": "Si to 2 Si and 2 Zr; H to 1 Zr", "H*": "H to 1 Si and 1 Zr", "SiH*": "Si to 2 Si and 2 Zr"}, "along_the_path": {"before": {"eV_against_the_top_on_the_structures_mesh": -0.27, "parting_Si1–H2_Å": 1.61, "bonded": "Si to 2 Si and 2 Zr; H to 1 Zr"}, "top": {"eV_against_the_top_on_the_structures_mesh": 0.0, "parting_Si1–H2_Å": 2.05, "bonded": "Si to 2 Si and 2 Zr; H to 1 Zr"}, "after": {"eV_against_the_top_on_the_structures_mesh": -0.16, "parting_Si1–H2_Å": 2.91, "bonded": "Si to 2 Si and 2 Zr; H to 1 Si and 1 Zr"}}, "at_the_top": {"bonds_to_the_slab_Å": {"Si1–Si(s)": [2.28, 2.33], "Si1–Zr(s)": [2.75, 3.07], "H2–Zr(s)": [2.02]}, "own_bonds_Å": {"Si1–H3": 1.49}, "bader_charge_e": -0.48, "bader_charges_e": {"Si1": 0.49, "H2": -0.37, "H3": -0.6}, "work_function_eV": {"clean": 4.95, "with_it": 4.69}, "d_band_centre_of_the_bonded_atoms_when_clean_eV": 1.29, "largest_move_of_a_slab_atom_Å": 0.17, "wavenumbers_cm-1": "753i 151 291 332 480 539 631 1238 2130", "structure_Å": "Si1 0.00 0.00 0.89; H2 -1.57 -1.25 0.46; H3 -0.18 -0.02 2.37; Zr(s) 1.50 1.56 -1.28; Zr(s) -0.61 -1.57 -1.29; Si(s) -1.27 1.31 -0.48; Si(s) 1.96 -0.98 0.10"}}, "run_times": ["a search for a fragment's poses with the learned potential PET-MAD (57 atoms): 91 s on 16 vCPUs (AMD EPYC).", "a search for a step's saddles with the learned potential PET-MAD (57 atoms): 536 s on 16 vCPUs (AMD EPYC).", "rev-vdW-DF2 search for a saddle and its ends in our DFT code, with the learned potential PET-MAD choosing the steps (57 atoms): 625 s on 16 vCPUs (Intel Xeon).", "rev-vdW-DF2 relaxation of a slab in our DFT code (54 atoms): 18 s on 16 vCPUs (AMD EPYC).", "rev-vdW-DF2 single point on a slab in our DFT code, with a search for lower electronic states, 3 runs (54 to 57 atoms): 11 to 110 s each on 16 vCPUs (AMD EPYC).", "r²SCAN+rVV10 single point on a slab in our DFT code, with a search for lower electronic states, 2 runs (54 to 57 atoms): 105 to 125 s each on 16 vCPUs (AMD EPYC, Intel Xeon).", "optB88-vdW single point on a slab in our DFT code, with a search for lower electronic states, 2 runs (54 to 57 atoms): 30 to 50 s each on 16 vCPUs (Intel Xeon).", "RPBE single point on a slab in our DFT code, with a search for lower electronic states, 2 runs (54 to 57 atoms): 16 to 33 s each on 16 vCPUs (AMD EPYC, Intel Xeon).", "searches for saddles and their ends with a learned potential, and not DFT (57 atoms): 12 s on one shared H100.", "rev-vdW-DF2 force constants of an adsorbate by finite differences in our DFT code (57 atoms): 482 s on 16 vCPUs (Intel Xeon)."]}